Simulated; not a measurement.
{"formula": "SrPt3In3", "space_group": "P6_3/m", "property": "relaxed structure and formation energy", "method": {"name": "r²SCAN", "program": "our DFT code", "known_error": "On alloys and other crystals with few anions or none in our tests, it missed measured formation enthalpies by 0.05 eV per atom and volumes by 1.5% on average. Its competing phases and elements may have used any of our builds. Put on one zero, their energies agreed within 0.13 meV per atom in nine of ten, but about one magnetic run in fifty ended in another state."}, "notes": ["A learned potential took the relaxation's first steps, and DFT finished it. No distortion of lower symmetry was looked for, except any that an order of spins or orbitals brings, so the crystal may be unstable against one.", "The values with spin–orbit coupling rest on a further run, with no atom moved. All the others leave it out. In our tests on six compounds, our DFT code and VASP differed by 0.01 eV per atom on average in the coupling's effect on the formation energy.", "The hull is built from a list of measured and predicted phases of these elements, in the same method. Most of those were relaxed by a learned potential and then loosely by DFT, which in a few left the potential's cell as it was.", "In our tests the cohesive energies of 22 transition metals missed by 0.4 eV per atom on average, and a compound carries its elements' errors in proportion.", "The states at the Fermi level are averaged over about 0.1 eV.", "The formation energy is relative to fcc Sr (ferromagnetic in r²SCAN, unlike the real metal; the moments lower that metal by about 8 meV per Sr atom), fcc Pt and tetragonal In."], "values": {"formation_energy_eV_per_atom": -0.672, "energy_above_hull_meV_per_atom": 88, "cohesive_energy_eV_per_atom": 4.39, "band_gap_eV": 0.0, "states_at_fermi_level_per_eV_per_atom": 0.27, "unenhanced_sommerfeld_coefficient_mJ_per_K2_per_mol_of_atoms": 0.63, "density_g_per_cm3": 10.15, "volume_Å3_per_atom": 23.78, "magnetic_order": "none", "formation_energy_with_spin_orbit_eV_per_atom": -0.637, "band_gap_with_spin_orbit_eV": 0.0, "states_at_fermi_level_with_spin_orbit_per_eV_per_atom": 0.25, "dimensions_of_bonding": 3, "is_polar": false, "nearest_neighbours_Å": {"Pt–In": 2.67, "Sr–Pt": 3.15}, "neighbours": {"Sr": "9 Pt (3 at 3.15 and 6 at 3.32 Å) and 9 In (6 at 3.72 and 3 at 3.79 Å)", "Pt": "4 In (2 at 2.67, 1 at 2.68 and 1 at 2.86 Å), 2 Pt at 2.84 Å and 3 Sr (1 at 3.15 and 2 at 3.32 Å)", "In": "4 Pt (2 at 2.67, 1 at 2.68 and 1 at 2.86 Å), 4 In at 3.47 Å and 3 Sr (2 at 3.72 and 1 at 3.79 Å)"}, "lowest_mixture_of_other_formulas": [{"formula": "SrPt2In2", "space_group": "P2_1/m", "share_of_atoms": 0.714, "formation_energy_eV_per_atom": -0.813, "structure_is_from": "Alexandria"}, {"formula": "PtIn", "space_group": "P6_3/mmc", "share_of_atoms": 0.286, "formation_energy_eV_per_atom": -0.626, "structure_is_from": "OQMD"}], "energy_above_that_mixture_meV_per_atom": 88}, "structure": {"cell": {"a": 9.314, "c": 4.431}, "sites": [["Sr", "2c", "1/3", "2/3", 0.25], ["Pt", "6h", 0.4342, 0.0434, 0.25], ["In", "6h", 0.3122, 0.2496, 0.25]], "relaxed_in": "r²SCAN", "before_relaxation": {"source": "a calculated one from the Alexandria database", "space_group": "P6_3/m", "cell": {"a": 9.371, "c": 4.46}, "sites": [["Sr", "2c", "1/3", "2/3", 0.25], ["Pt", "6h", 0.4352, 0.043, 0.25], ["In", "6h", 0.3085, 0.247, 0.25]]}}, "notes_on_the_results": {"notes": ["Another structure of this formula, one from OQMD in space group Pmmn, lies 75 meV per atom below the crystal. That structure has a formation energy of −0.747 eV per atom and 21.7 Å³ per atom, and is listed with 14 atoms in its primitive cell. On its own mesh of k-points, that structure's gap is zero in r²SCAN.", "No lower state came from starting with parallel spins.", "Its electrons could fill whole bands, but these overlap the next by at least 1.58 eV."]}, "run_times": {"relaxation_and_ground_state": ["The learned potential PET-MAD, first guess at the structure, which DFT may not use (14 atoms): 9 s on 4 vCPUs (Intel Xeon).", "Our DFT code, r²SCAN single point, 4 runs (14 atoms): from 7 s (128 k-points, light settings) to 14 s (128 k-points, spin-polarised, light settings) on 4 vCPUs (AMD EPYC), summing to 46 s.", "Our DFT code, r²SCAN single point (14 atoms, 297 k-points): 13 s on 16 vCPUs (Intel Xeon).", "Our DFT code, r²SCAN relaxation (14 atoms, 144 k-points, 5 steps): 8 s on 16 vCPUs (AMD EPYC).", "Our DFT code, r²SCAN single point with band energies (14 atoms, 225 k-points, bands at 104 k-points): 12 s on 16 vCPUs (AMD EPYC).", "Our DFT code, r²SCAN single point with density of states (14 atoms, 112 k-points, 896-point k-mesh for the density of states): 10 s on 16 vCPUs (AMD EPYC).", "Our DFT code, r²SCAN+SOC single point with density of states (14 atoms, 112 k-points, 896-point k-mesh for the density of states): 27 s on 16 vCPUs (AMD EPYC).", "Together these used 22 vCPU-minutes."]}}